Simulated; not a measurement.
{"formula": "Rb3K2TlCl6", "space_group": "C2/m", "property": "band gap", "method": {"name": "HSE06, without phonons or spin–orbit coupling, but for the values that name the coupling", "program": "dft", "known_error": "In our tests on ten halides of Tl or Pb, HSE06 without spin–orbit coupling missed the measured gap by 0.3 eV on average, either way."}, "notes": ["The change that spin–orbit coupling makes to the gap is from HSE06 made self-consistent with it.", "In our tests on five halides of Tl or Pb, HSE06's gap with the coupling was 0.4 to 1.0 eV narrower than the measured one.", "Coordinates of k are in the reciprocal axes of the conventional cell."], "structure": {"cell": {"a": 19.737, "b": 4.531, "c": 9.079, "beta": 103.04}, "sites": [["Rb", "2a", 0, 0, 0], ["Rb", "4i", 0.3352, 0, 0.6655], ["K", "4i", 0.3324, 0, 0.1649], ["Tl", "2c", 0, 0, 0.5], ["Cl", "4i", 0.1664, 0, 0.594], ["Cl", "4i", 0.1693, 0, 0.0773], ["Cl", "4i", 0.4955, 0, 0.2505]], "relaxed_in": "r²SCAN+rVV10", "starting_structure": "a calculated one from the Alexandria database"}, "values": {"band_gap_eV": 5.18, "gap_type": "indirect, but nearly direct", "valence_top_at": "zone-boundary point k = (0.5, 0.5, −0.5)", "conduction_bottom_at": "zone-boundary point k = (1, 0, −0.5)", "least_direct_gap_eV": 5.2, "least_direct_gap_at": "zone-boundary point k = (1, 0, −0.5)", "band_gap_with_spin_orbit_eV": 4.9, "least_direct_gap_with_spin_orbit_eV": 4.92}, "ground_state": {"method": "r²SCAN+rVV10", "program": "dft", "energy_above_hull_meV_per_atom": 11, "band_gap_eV": 4.55, "band_gap_with_spin_orbit_eV": 4.26, "magnetic_order": "none"}, "run_times": {"this_property": ["HSE06 single point with band energies, 2 runs (12 atoms): 9 s (10 k-points, bands at 1 k-point) and 20 s (15 k-points, bands at 7 k-points) on 16 vCPUs.", "HSE06+SOC single point with band energies (12 atoms, 10 k-points, bands at 1 k-point): 76 s on 16 vCPUs (Intel Xeon).", "Together these used 28 vCPU-minutes."]}}